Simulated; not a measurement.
{"formula": "Mg2MnSc2S6", "space_group": "C2/m", "property": "refractive index and optical absorption", "method": {"name": "r²SCAN by independent particles, moved to HSE06's gap, without excitons, local fields, phonons or spin–orbit coupling", "program": "dft", "known_error": "We have no test on magnets, and in our tests on 54 other crystals with direct gaps over 1.2 eV, it missed the refractive index measured below the gap by 3% on average."}, "notes": ["In a magnet one shift for all transitions is crude, and those within an ion's own shell, which colour many such crystals, are missing.", "The onsets share the error of HSE06's gap. In our tests on eight chalcogenides of divalent manganese, HSE06 missed the measured gap by 0.3 eV on average, and was about 1 eV too narrow in the one oxide.", "The remaining notes are on the crystal's structure and ground state.", "r²SCAN can choose the wrong magnetic order, or give one to a crystal that really has none."], "caution": "The crystal's structure or ground state is in some doubt; see the notes after the results.", "structure": {"cell": {"a": 6.343, "b": 11.169, "c": 6.373, "beta": 108.97}, "sites": [["Mg", "4g", 0, 0.1665, 0], ["Mn", "2c", 0, 0, 0.5], ["Sc", "4h", 0, 0.3358, 0.5], ["S", "4i", 0.2423, 0, 0.2586], ["S", "8j", 0.2454, 0.1741, 0.7448]], "relaxed_in": "r²SCAN", "starting_structure": "a calculated one from the Alexandria database"}, "values": {"refractive_index_at_long_wavelengths": 2.43, "electronic_permittivity": 5.9, "refractive_index_at_589_nm": 2.57, "refractive_index_at_589_nm_by_polarisation": {"nearly perpendicular to the ab plane": 2.5, "at 3° from a": 2.59, "along b": 2.64}, "birefringence_at_long_wavelengths": 0.089, "birefringence_at_589_nm": 0.139, "abbe_number": null, "onset_of_direct_absorption_at_1_per_μm_eV": 2.64, "onset_above_band_gap_eV": 0.34, "onset_of_direct_absorption_at_10_per_μm_eV": 3.92, "direct_absorption_at_589_nm_per_μm": 0, "efficiency_of_an_ideal_solar_cell_0.5_μm_thick_by_direct_absorption_percent": 8.5}, "ground_state": {"method": "r²SCAN", "program": "dft", "energy_above_hull_meV_per_atom": 30, "magnetic_order": "antiferromagnetic"}, "notes_on_the_results": {"notes": ["Every transition is moved up by 0.99 eV, which makes the least direct gap 2.42 eV, as in HSE06. The band gap in HSE06 is 2.30 eV, and without phonons nothing is absorbed between the two.", "The transition across r²SCAN's least direct gap is forbidden or nearly so: its Kane energy 2|p|²/m is under 0.01 eV. The first transition at that point whose mean Kane energy is 1 eV or more lies 1.81 eV higher.", "Some polarisation reaches 1 per μm at 2.59 eV, and at 3.21 eV all of them do, a spread of 0.63 eV. The first polarisation lies at 14° from b and the last at 25° from a, 90° apart.", "Up to 9 eV, the mean ε₂, smoothed by 0.1 eV, has peaks of 1.2 at 3.3 eV, 7.8 at 4.5 eV and 7.7 at 6.6 eV.", "The mean index rises by 0.1592 from 656 to 486 nm, for an Abbe number of 9.9, which doesn't count, since the crystal absorbs at or near those wavelengths.", "Sunlight (AM1.5G) offers 8.9 mA/cm² above the band gap of 2.30 eV, of which a film 500 nm thick on a mirror, with no reflection at its front, absorbs 4.6 by direct transitions. With only the radiative loss of a perfect absorber with that gap, a film's efficiency would be 8.5%.", "The remaining notes are on the crystal's structure and ground state.", "Without a U, the gap in r²SCAN of a compound with moments on an open d shell can be several times too narrow."]}, "run_times": {"this_property": ["HSE06 single point with band energies (22 atoms, 24 k-points, bands at 5 k-points, spin-polarised): 46 s on 32 vCPUs (AMD EPYC).", "r²SCAN single point with independent-particle optics, 2 runs (22 atoms, 108 k-points, spin-polarised): 2.1 min (1 k-point for the optics, 61 empty bands) and 25 min (113 empty bands, k·p interpolation between the k-points) on 16 vCPUs (AMD EPYC).", "Together these used 7.7 vCPU-hours."]}}